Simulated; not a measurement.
{"formula": "Mg6TiO8", "space_group": "Fm-3m", "property": "point defect", "of": {"defect": "Fe on Mg's site"}, "method": {"name": "r²SCAN supercell at one k-point, searched from several starting structures in PBEsol, corrected for its size, and set against HSE06's band edges", "program": "VASP 6.6.1, with our DFT code for the band edges and the permittivity, and pydefect 0.10.1 for the correction", "known_error": "Twenty-nine levels of Ti to Cu, nearly all in tetrahedral semiconductors, were 0.2 eV from measured ones on average, but both in gaps of over 3.5 eV were 0.8 too high; formation energies were 0.5 eV off for Schottky and Frenkel pairs, nearly all in halides, and a like calculation of neutral oxygen vacancies was 0.8 eV off."}, "notes": ["An electron that might trap itself beside it wasn't sought. Only the nearest neighbours are listed, so longer bonds may be left out.", "The remaining notes are on the crystal's structure and ground state.", "In a wide-gap oxide of Ti, V, Nb, Ta, Mo or W, the gap in r²SCAN is typically 0 to 15% below the measured edge of absorption, by our tests."], "caution": "Some of these results are doubtful; see the notes after them.", "values": {"stable_charges": null, "transition_levels": null, "formation_energy_with_fermi_level_at_valence_band_top_eV": null, "formation_energy_with_fermi_level_in_mid_gap_eV": null}, "structure": {"cell": {"a": 8.427}, "sites": [["Mg", "24d", 0, 0.25, 0.25], ["Ti", "4a", 0, 0, 0], ["O", "8c", 0.25, 0.25, 0.25], ["O", "24e", 0.2319, 0, 0]], "relaxed_in": "r²SCAN", "starting_structure": "a calculated one, made by putting other elements into a structure from the Materials Project or the Crystallography Open Database and relaxing it with the learned potential PET-OMat"}, "ground_state": {"method": "r²SCAN", "program": "our DFT code", "energy_above_hull_meV_per_atom": 32, "magnetic_order": "none"}, "notes_on_the_results": {"notes": ["Charges from +4 to −2 were calculated, in a supercell of 90 atoms whose images lie 10.3 Å apart. There, at one mean-value k-point, away from Γ, VASP relaxed 33 defect structures with PBEsol, and then, with r²SCAN, the best at each charge that the defect held. A relaxation stops, often at its first step in the second functional, once it is predicted to gain under 4 meV more in the first or 8 meV in the second, and that gain is counted. One that runs out of steps may have up to 50 meV left. The size correction (after Kumagai and Oba) uses a static permittivity of 11.9.", "The band edges are HSE06's, by our DFT code, 5.5 eV apart. Aligned by the mean electrostatic potential, HSE06's valence-band top lies 0.80 eV below r²SCAN's, and its conduction-band bottom 0.55 eV above r²SCAN's, whose gap is 4.12 eV with the supercell's settings. Unless it is said below, a deep level stays put while those edges move, so its depth changes by that edge's shift.", "The defect's levels aren't settled, since at a charge of +4, −1 and −2 a run didn't finish or didn't settle.", "The study goes on without counting those runs of the defect, so none of the numbers below is settled. That leaves no calculated state at a charge of +4 and −2, though one there may be stable. It may lie far lower, so any formation energy below may be far too high, and any charge beyond those that were calculated is a guess. As the Fermi level rises through the gap, the defect's charge goes from +3 to +2, then +1, then 0, then −1. (+3/+2) lies 0.43 eV above the valence-band top and 5.04 eV below the conduction-band bottom. (+2/+1) lies 0.86 eV above the valence-band top and 4.61 eV below the conduction-band bottom. (+1/0) lies 3.14 eV above the valence-band top and 2.33 eV below the conduction-band bottom. (0/−1) lies 4.71 eV above the valence-band top and 0.76 eV below the conduction-band bottom.", "At a charge of 0, with four unpaired electrons and 91% of the atoms' spin on one Fe, it has 6 O at 2.13 to 2.18 Å, where Mg had 6 O at 2.11 Å. At a charge of −1, with three unpaired electrons and 80% of the atoms' spin on one Fe, it has 6 O at 2.19 Å, where Mg had 6 O at 2.11 Å. At a charge of +1, with five unpaired electrons and 85% of the atoms' spin on one Fe, it has 6 O at 2.06 Å, where Mg had 6 O at 2.11 Å. At a charge of +2, with four unpaired electrons and 88% of the atoms' spin on one Fe, it has 6 O at 1.89 to 2.12 Å, where Mg had 6 O at 2.11 Å. At a charge of +3, with three unpaired electrons and 90% of the atoms' spin on one Fe, it has 6 O at 1.89 to 1.93 Å, where Mg had 6 O at 2.11 Å.", "Formation energy, not settled: 0.23 eV with the Fermi level in mid-gap (−3.79 eV at the valence-band top and −0.13 eV at the conduction-band bottom), under the conditions of growth that favour the defect most, with chemical potentials, counted from the elements at 0 K, of 0.00 eV for Fe and −3.08 eV for Mg, in equilibrium with elemental Fe, solid MgO from the Materials Project and solid MgFe₂O₄ from the Materials Project. Where the energy is below zero, the defect would form until it had moved the Fermi level. These energies put the crystal 32 meV per atom above its competing phases of other formulas, so it is taken as level with them, which narrows the chemical potentials' range or fixes them.", "At a charge of 0 the defect can capture a hole from the valence-band top, which frees 3.14 eV. Its luminescence isn't settled, since its levels aren't, so these numbers are only for information. The atoms then move, by 1.1 amu^½ Å in mass-weighted distance, and give 1.08 eV to phonons, so the emission peaks at 2.05 eV. Of that relaxation, 0.44 eV is the correction for the cell's size, mostly for the ions' polarisation beyond it. The motion and its forces are only those within the cell. By the forces that set off that motion, the phonons' mean energy is 74 meV, and so the Huang–Rhys factor is 15. That makes the band 0.66 eV wide at half its height in the cold, and 0.70 eV at 300 K. The two states' parabolas cross 0.97 eV up, which is the classical barrier to capture without light. Any error in HSE06's gap passes into these energies.", "At a charge of −1 and −2 at least one starting structure didn't settle, or rearranged the whole cell, and is left out. Where Fe has a partly filled d or f shell, its levels are less sure, since r²SCAN misplaces such a shell."]}, "run_times": {"this_property": ["Our DFT code, r²SCAN single point (15 atoms, 4×4×4 k-mesh): 7 s on 4 vCPUs (AMD EPYC).", "Our DFT code, HSE06 single point with band energies (15 atoms, 4×4×4 k-mesh, bands at 1 k-point): 16 s on 16 vCPUs (AMD EPYC).", "Our DFT code, r²SCAN single point with band energies (15 atoms, 5×5×5 k-mesh, bands at 4 k-points): 6 s on 4 vCPUs (AMD EPYC).", "Our DFT code, r²SCAN DFPT Γ-point phonons, permittivity and Born charges with their ground state (15 atoms, 4×4×4 k-mesh, further k-points of its own for the field's response): 20 s on 16 vCPUs (AMD EPYC).", "pydefect, finite-size charge corrections, 33 runs: 2 to 3 s each on 4 vCPUs, summing to 79 s.", "Its runs, timed or not, include those on the perfect crystal, and any on an element, but not those behind its hull of competing phases."]}}